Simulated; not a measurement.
{"formula": "Zr2GaSb3", "space_group": "P-4m2", "property": "electric field gradients and quadrupole couplings", "method": {"name": "r²SCAN", "program": "dft", "known_error": "In our tests on 74 crystals, 83 quadrupole couplings of various elements lay typically 10% from the measured ones, and within 25% four times in five, though small ones can be far off."}, "notes": ["The gradients are for atoms at rest. Vzz is the tensor's principal value of largest size. A coupling is the size of eQVzz/h, for the isotope's tabulated quadrupole moment Q (Stone, IAEA, INDC(NDS)-0833, 2021). A site's number counts its element's sites in the structure's order.", "Spin–orbit coupling is left out, which can move the gradients at and beside Sb. In our tests it moved some heavy elements' by next to nothing, and Bi's in Bi₂Se₃ by over half."], "caution": "Some of these results are doubtful; see the notes after them.", "structure": {"cell": {"a": 3.928, "c": 8.781}, "sites": [["Zr", "2g", 0, 0.5, 0.2607], ["Ga", "1a", 0, 0, 0], ["Sb", "1b", 0.5, 0.5, 0], ["Sb", "2g", 0, 0.5, 0.6147]], "relaxed_in": "r²SCAN", "starting_structure": "a calculated one, made by putting other elements into a structure from the Materials Project or the Crystallography Open Database and relaxing it with the learned potential PET-OMat"}, "values": {"sites": {"Zr": {"Vzz_1e21_V_per_m2": 1.32, "asymmetry": 0.07, "isotope": "91Zr", "quadrupole_coupling_size_MHz": 5.62, "highest_NQR_line_MHz": 1.68}, "Ga": {"Vzz_1e21_V_per_m2": -10.9, "asymmetry": 0.0, "isotope": "69Ga", "quadrupole_coupling_size_MHz": 45.0, "highest_NQR_line_MHz": 22.5}, "Sb1": {"Vzz_1e21_V_per_m2": -22.1, "asymmetry": 0.0, "Vzz_axis": "along c", "isotope": "121Sb", "quadrupole_coupling_size_MHz": 290, "highest_NQR_line_MHz": 86.9}, "Sb2": {"Vzz_1e21_V_per_m2": 6.48, "asymmetry": 0.31, "Vzz_axis": "along c (towards a neighbouring Zr)", "isotope": "121Sb", "quadrupole_coupling_size_MHz": 85.0, "highest_NQR_line_MHz": 25.0}}}, "ground_state": {"method": "r²SCAN", "program": "dft", "energy_above_hull_meV_per_atom": 0, "magnetic_order": "none"}, "notes_on_the_results": {"notes": ["By Löwdin's projections, Sb1's p orbital along the axis of Vzz holds 1.30 electrons, and the two across it 1.03 each on average; Sb2's p orbital along the axis of Vzz holds 1.15 electrons, and the two across it 1.19 each on average. These counts move charge from anions to cations, so they compare only between sites with like neighbours, and to about 0.03 electron. In our tests such counts followed large changes of a gradient, but not always those of about 10%.", "At Zr and Ga, a coarser mesh of k-points may change the gradient by up to a quarter, or by 0.04 × 10²¹ V/m² where it is small."]}, "run_times": {"this_property": ["r²SCAN single point with electric field gradients (6 atoms, 2,904 k-points): 20 s on 16 vCPUs (AMD EPYC).", "r²SCAN single point with electric field gradients (6 atoms, 1,280 k-points): 31 s on 4 vCPUs (AMD EPYC).", "r²SCAN single point (6 atoms, 648 k-points): 28 s on 4 vCPUs (AMD EPYC).", "Together these used 9.3 vCPU-minutes."]}}